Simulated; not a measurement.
{"formula": "Mg2AsH", "space_group": "P2_1/m", "property": "spin–orbit splittings at the band edges", "method": {"name": "r²SCAN with spin–orbit coupling", "program": "dft", "known_error": "In our tests on 11 semiconductors with no atom heavier than tellurium, r²SCAN's split-off energies were typically 5% under the measured ones (in Carrier and Wei, arXiv:cond-mat/0403409), while its gaps are usually too narrow, and its spin splittings have had only one test against measurement (Sakano et al., arXiv:1205.3005)."}, "notes": ["The bands, and so the gap, were made self-consistent with spin–orbit coupling, with no atom moved.", "The crystal has an inversion, which with time reversal keeps every level twofold, so no band's spins are split.", "Coordinates of k are in the reciprocal axes of the conventional cell.", "The remaining notes are on the crystal's structure and ground state.", "The gap in r²SCAN is typically 20 to 30% too narrow, by our tests."], "caution": "The crystal's structure or ground state is in some doubt; see the notes after the results.", "structure": {"cell": {"a": 6.194, "b": 4.147, "c": 7.052, "beta": 111.04}, "sites": [["Mg", "2e", 0.1741, 0.25, 0.1636], ["Mg", "2e", 0.7796, 0.25, 0.3755], ["As", "2e", 0.058, 0.25, 0.7659], ["H", "2e", 0.474, 0.25, 0.3246]], "relaxed_in": "r²SCAN", "starting_structure": "a calculated one from the Alexandria database"}, "values": {"r²SCAN_gap_without_the_coupling_eV": 2.28, "r²SCAN_gap_with_the_coupling_eV": 2.22, "valence_top_at": "Γ", "conduction_bottom_at": "near k = (0.01, 0.45, 0.5)", "valence_spin_splitting_meV": 0, "valence_spin_splitting_coefficient_α_eV_Å": 0, "conduction_spin_splitting_meV": 0, "conduction_spin_splitting_coefficient_α_eV_Å": 0}, "ground_state": {"method": "r²SCAN", "program": "dft", "energy_above_hull_meV_per_atom": 68, "magnetic_order": "none"}, "notes_on_the_results": {"notes": ["Without the coupling, neither edge is a threefold level that lies clear of the other bands, so no split-off energy is given.", "The remaining notes are on the crystal's structure and ground state.", "The crystal's relaxation moved far from the starting structure."]}, "run_times": {"this_property": ["r²SCAN+SOC single point with band energies (8 atoms, 54 k-points, with a search for the band edges over many further k-points): 9 s on 16 vCPUs (Intel Xeon)."]}}